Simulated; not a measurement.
{"formula": "Ba2LaAg5S6", "space_group": "C2/m", "property": "point defect", "of": {"defect": "Ag vacancy", "site": ["Ag", "4i", 0.3563, 0, 0.0358]}, "method": {"name": "HSE06 supercell at one k-point, with the atoms held where r²SCAN left them after a search in PBEsol, and corrected for its size", "program": "VASP 6.6.1, with our DFT code for the band gap and the permittivities, and pydefect 0.10.1 for the correction"}, "notes": ["The remaining notes are on the crystal's structure and ground state.", "r²SCAN puts Cu's and Ag's filled d levels too high, so such a compound's gap is typically 0.6 to 1.1 eV too narrow, and can close."], "caution": "Some of these results are doubtful; see the notes after them.", "values": {"host_band_gap_eV": 2.25, "stable_charges": [0, -1], "transition_levels": [{"charges": "0/-1", "above_valence_band_eV": null, "below_conduction_band_eV": null}]}, "structure": {"cell": {"a": 14.033, "b": 4.266, "c": 11.261, "beta": 94.75}, "sites": [["Ag", "2a", 0, 0, 0], ["Ag", "4i", 0.0195, 0, 0.2533], ["Ag", "4i", 0.3563, 0, 0.0358], ["Ba", "4i", 0.251, 0, 0.709], ["La", "2d", 0, 0.5, 0.5], ["S", "4i", 0.1322, 0, 0.4477], ["S", "4i", 0.1581, 0, 0.0996], ["S", "4i", 0.414, 0, 0.2574]], "relaxed_in": "r²SCAN", "starting_structure": "a measured one from the Crystallography Open Database"}, "ground_state": {"method": "r²SCAN", "program": "our DFT code", "energy_above_hull_meV_per_atom": 0, "magnetic_order": "none"}, "notes_on_the_results": {"notes": ["Charges from +1 to −1 were calculated, in a supercell of 56 atoms whose images lie 9.5 Å apart. There, at one mean-value k-point, away from Γ, VASP relaxed ten defect structures with PBEsol, and then, with r²SCAN, the best at each charge that the defect held. A relaxation stops, often at its first step in the second functional, once it is predicted to gain under 4 meV more in the first or 8 meV in the second, and that gain is counted. One that runs out of steps may have up to 50 meV left. The size correction (after Kumagai and Oba) uses a static permittivity of 13.2 to 14.9 by axis. Of three sites it is on the one that is lowest at a charge of −1, by 0.14 and 0.15 eV in PBEsol. Its other charges were started only there, and on another site its levels may differ.", "VASP then ran HSE06 on three of the defect's structures and on the perfect cell, with the atoms held. Those are the states that were stable in r²SCAN or might become so, and the hybrid hasn't tested any other charge. The valence-band top is the perfect cell's highest level, moved by r²SCAN's step from its k-point to the true top, and the gap of 2.3 eV is HSE06's by our DFT code.", "A carrier is widely spread in the hybrid. In so small a cell its exchange with itself and the size correction then make its level too deep, so that isn't settled. In our tests such acceptors came out 0.15 to 0.35 eV deeper than measured.", "As the Fermi level rises through the gap, the defect's charge goes from 0 to −1. (0/−1) isn't settled, and came out 0.13 eV above the valence-band top and 2.13 eV below the conduction-band bottom. No positive state was found to be stable in the gap (though the crossing (+1/0) lies only 0.12 eV inside the valence band).", "Counting from the valence-band top, the study from r²SCAN's energies, in the same gap, has (0/−1) shallow, about 0.064 eV from the valence-band top by a hydrogen-like model.", "At a charge of −1, its 4 nearest S (at first 2.56 to 2.93 Å away) move about 0.05 Å outwards, and its 2 nearest Ag (at first 2.98 Å away) move about 0.05 Å inwards. At a charge of 0, with one unpaired electron, its 4 nearest S (at first 2.56 to 2.93 Å away) move about 0.05 Å outwards, and its 2 nearest Ag (at first 2.98 Å away) move about 0.1 Å inwards.", "At a charge of 0 a carrier has a wide orbital, which in so small a cell gains up to 0.10 eV too much by exchange with itself, so it may be bound that much less.", "Much of the conduction-band bottom lies on La, whose 4f levels r²SCAN misplaces, so the defect's levels are less sure than usual."], "on_the_method": {"known_error": "This sort of defect wasn't checked systematically, but donors' levels deeper than 0.1 eV were 0.3 eV from measured ones on average, and anion vacancies' 0.5 eV."}}, "run_times": {"this_property": ["Our DFT code, r²SCAN single point (14 atoms, 36 k-points): 9 s on 4 vCPUs (AMD EPYC 9R45).", "Our DFT code, HSE06 single point with band energies (14 atoms, 36 k-points, bands at 2 k-points): 2.4 min on 16 vCPUs (AMD EPYC).", "Our DFT code, r²SCAN single point with band energies (14 atoms, 60 k-points, bands at 4 k-points): 10 s on 4 vCPUs (AMD EPYC).", "Our DFT code, r²SCAN DFPT Γ-point phonons, permittivity and Born charges with their ground state (14 atoms, 60 k-points, further k-points of its own for the field's response): 69 s on 16 vCPUs (AMD EPYC).", "pydefect, finite-size charge corrections, 13 runs: 2 to 3 s each on 4 vCPUs (AMD EPYC), summing to 27 s.", "Its runs, timed or not, include those on the perfect crystal, and the semilocal search for the defect's structures."]}}